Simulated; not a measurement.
{"formula": "La3ZnAlS7", "space_group": "P6_3", "property": "electric field gradients and quadrupole couplings", "method": {"name": "r²SCAN", "program": "dft", "known_error": "In our tests on 74 crystals, 83 quadrupole couplings of various elements lay typically 10% from the measured ones, and within 25% four times in five, though small ones can be far off."}, "notes": ["The gradients are for atoms at rest. Vzz is the tensor's principal value of largest size. A coupling is the size of eQVzz/h, for the isotope's tabulated quadrupole moment Q (Stone, IAEA, INDC(NDS)-0833, 2021). A site's number counts its element's sites in the structure's order.", "The remaining notes are on the crystal's structure and ground state.", "A crystal with this formula and space group has been made, but this one began from another, predicted structure, and needn't have the same arrangement of atoms.", "The gap in r²SCAN is typically 20 to 30% too narrow, by our tests."], "values": {"sites": {"La": {"Vzz_1e21_V_per_m2": 9.11, "asymmetry": 0.8, "isotope": "139La", "quadrupole_coupling_size_MHz": 45.4, "highest_NQR_line_MHz": 9.07}, "Zn": {"Vzz_1e21_V_per_m2": 16.2, "asymmetry": 0.0, "isotope": "67Zn", "quadrupole_coupling_size_MHz": 47.6, "highest_NQR_line_MHz": 14.3}, "Al": {"Vzz_1e21_V_per_m2": -0.41, "asymmetry": 0.0, "Vzz_axis": "along c (towards a neighbouring S)", "isotope": "27Al", "quadrupole_coupling_size_MHz": 1.44, "highest_NQR_line_MHz": 0.432}, "S1": {"Vzz_1e21_V_per_m2": 3.88, "asymmetry": 0.0, "isotope": "33S", "quadrupole_coupling_size_MHz": 6.51, "highest_NQR_line_MHz": 3.25}, "S2": {"Vzz_1e21_V_per_m2": 5.93, "asymmetry": 0.38, "isotope": "33S", "quadrupole_coupling_size_MHz": 9.95, "highest_NQR_line_MHz": 5.1}, "S3": {"Vzz_1e21_V_per_m2": 3.85, "asymmetry": 0.04, "isotope": "33S", "quadrupole_coupling_size_MHz": 6.47, "highest_NQR_line_MHz": 3.23}}}, "structure": {"cell": {"a": 10.273, "c": 6.124}, "sites": [["La", "6c", 0.1381, 0.3753, 0], ["Zn", "2a", 0, 0, 0.0659], ["Al", "2b", "1/3", "2/3", 0.419], ["S", "2b", "1/3", "2/3", 0.7825], ["S", "6c", 0.0931, 0.2487, 0.5348], ["S", "6c", 0.1036, 0.5829, 0.2726]], "relaxed_in": "r²SCAN", "starting_structure": "a calculated one from the Alexandria database"}, "ground_state": {"method": "r²SCAN", "program": "dft", "energy_above_hull_meV_per_atom": 7, "magnetic_order": "none"}, "notes_on_the_results": {"notes": ["By Löwdin's projections, Al's p orbital along the axis of Vzz holds 0.57 electrons, and the two across it 0.55 each on average. These counts move charge from anions to cations, so they compare only between sites with like neighbours, and to about 0.03 electron. In our tests an imbalance of under 0.2 electron followed the gradient poorly."]}, "run_times": {"this_property": ["r²SCAN single point with electric field gradients (24 atoms, 96 k-points): 18 s on 16 vCPUs (AMD EPYC).", "r²SCAN single point (24 atoms, 96 k-points): 22 s on 16 vCPUs (AMD EPYC).", "Together these used 11 vCPU-minutes."]}}